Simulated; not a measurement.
{"material": "amorphous Ta₆₀Si₄₀ oxide", "nominal_atomic_percent": {"O": 69.7, "Si": 12.12, "Ta": 18.18}, "how_its_cells_were_made": "The learned potential PET-MAD-S 1.6 cooled 6 melts of about 99 atoms (starting temperature 4300 to 4500 K) at 96 to 99 K/ps, with its pressure corrected to DFT's, to 45% of their starting temperature, and then to 300 K in a few ps. VASP, in r²SCAN+rVV10 without spin, then relaxed each glass's atoms and volume at 0 K. Springs kept the hot anions from pairing. So fast a quench leaves more disorder than a real glass has, and the composition may really crystallise or unmix.", "cells": 6, "density": {"method": "The volume that VASP's r²SCAN+rVV10 gave after the learned potential's quench.", "known_error": "It was 4% from the measured density (root mean square) in 45 oxide glasses and dense films.", "g_per_cm3": 5.46}, "thermal_conductivity": {"method": "Calculated by the harmonic theory of Allen and Feldman, in r²SCAN+rVV10 without spin, by our plane-wave PAW DFT code. That relaxed each cell's atoms again at its volume, to 0.003 eV/Å, and found its force constants by perturbation theory, at 500 eV and Γ. They were interpolated to 4×4×4 wavevectors, with the long-ranged forces of the Born charges. A mode's diffusivity sums its couplings to the others by the heat flux, and we gave that sum's delta function a Gaussian's standard deviation of 1.2 to 1.3 meV, which is four spacings of the lower half of the modes. The modes have Bose–Einstein statistics, and the structure is frozen at every temperature. Anharmonicity, the long free paths of sound waves, any electrons' heat and a film's interfaces are left out.", "known_error": "It usually reads low, and it failed its check on films. For about 55 bulk oxide glasses at room temperature, it gave a median 0.8 of the measured value, and 0.65 to 1.1 for eight in ten. About a quarter of those were measured as diffusivities, which we multiplied by our own heat capacities. For 19 oxide and nitride films the median was 0.8 too, but that range was 0.5 to 1.6, and it predicted the changes between one laboratory's films no better than assuming none. In–Zn and In–Ga–Zn oxides read 0.45 to 0.75, and no oxide of Hf or Zr could be checked. Other temperatures are nearly unchecked, and the cold values can be much lower still, as Si₃N₄'s was at 100 K.", "numerical_tests": "In tests on three to fourteen oxide cells each, other k-points, a higher cutoff or HSE06 moved the value at 300 K by under 2%. Twice the atoms moved Al₂O₃'s by 2%, and SiO₂'s by −1 ± 8%. VASP's force constants, with our own sum, agreed within 3% in two cells.", "cautions": ["Some of these results are doubtful; see the notes after them."], "at_300_k_w_per_m_k": 0.628, "its_standard_error_over_the_cells": 0.02, "by_cell_at_300_k_w_per_m_k": {"1": 0.569, "2": 0.591, "3": 0.626, "4": 0.713, "5": 0.665, "6": 0.607}, "thermal_diffusivity_at_300_k_mm2_per_s": 0.321, "by_temperature_w_per_m_k": {"100 K": 0.339, "150 K": 0.449, "200 K": 0.526, "250 K": 0.584, "300 K": 0.628, "400 K": 0.691, "500 K": 0.731, "600 K": 0.756}, "notes_on_the_results": {"cautions": ["In cell 6, some interpolated modes away from Γ are imaginary, and are left out."]}}, "minimum_thermal_conductivity": {"method": "Cahill and Pohl's formula, for comparison, with the speeds of sound from Voigt's averages of VASP's r²SCAN+rVV10 elastic constants. For those a learned potential proposed how the ions follow a strain.", "known_error": "For about 75 oxides and nitrides, the value at 300 K was a median 1.0 times the measured one, and 0.7 to 1.6 for eight in ten. Such cells' Young's moduli average about a fifth under the measured ones, so the speeds are probably a tenth low.", "longitudinal_and_transverse_speeds_km_per_s": [4.34, 2.5], "at_300_k_w_per_m_k": 0.81, "at_high_temperature_w_per_m_k": 0.88}, "thermodynamics": {"method": "Our harmonic sums over the same r²SCAN+rVV10 modes of our DFT code, at constant volume.", "known_error": "They weren't checked against measurements. They leave out anharmonicity, expansion, the glass transition and the configurational entropy.", "heat_capacity_j_per_g_k": {"100 K": 0.147, "150 K": 0.219, "200 K": 0.276, "250 K": 0.322, "300 K": 0.358, "400 K": 0.409, "500 K": 0.442, "600 K": 0.463}, "vibrational_entropy_at_300_k_j_per_k_and_mole_of_atoms": 18.0, "zero_point_energy_mev_per_atom": 84.0}, "vibrations": {"method": "Our sums over the same harmonic r²SCAN+rVV10 modes and Allen–Feldman diffusivities of our DFT code, with the cells pooled. A participation ratio is 1 where all atoms share a mode's energy equally.", "known_error": "They weren't checked against measurements. In four cells of various glasses, VASP's wavenumbers agreed within about 5 cm⁻¹ (root mean square). So small a cell describes the lowest band poorly, and overstates a localised mode's participation ratio.", "columns": ["per cent of the modes", "their mean diffusivity in mm²/s", "per cent of the conductivity at 300 K", "their mean participation ratio at Γ", "per cent of the infrared intensity at Γ, by the Born charges of every cell"], "by_wavenumber_per_cm": {"0 to 100": [9.5, 0.593, 25.4, 0.25, 0.3], "100 to 200": [15.0, 0.386, 25.4, 0.36, 2.7], "200 to 300": [14.6, 0.316, 18.8, 0.4, 7.3], "300 to 400": [13.8, 0.262, 13.1, 0.36, 9.5], "400 to 500": [10.6, 0.173, 5.8, 0.26, 7.5], "500 to 600": [7.6, 0.118, 2.3, 0.17, 9.1], "600 to 700": [6.7, 0.201, 2.9, 0.17, 15.2], "700 to 800": [5.1, 0.259, 2.3, 0.17, 13.0], "800 to 900": [4.6, 0.261, 1.6, 0.18, 12.2], "900 to 1000": [5.1, 0.238, 1.3, 0.18, 12.5], "1000 to 1100": [5.0, 0.229, 0.9, 0.13, 7.2], "1100 to 1200": [2.1, 0.14, 0.2, 0.07, 2.9], "1200 to 1300": [0.2, 0.038, 0.0, 0.02, 0.4]}}, "dielectric_response": {"method": "Perturbation theory in r²SCAN+rVV10 by our DFT code, on a shifted 2×2×2 mesh, with the ions' part from the harmonic modes at Γ. One soft mode can dominate that part in a cell, so these are medians over every cell.", "known_error": "These weren't themselves checked against measurements. In 356 oxide cells both constants were a median 2% above those of a method in VASP, whose static constant erred by about 25% against measured oxides. That one was 1.6 to 1.8 times too high for five of nine films with much La or Zr, and only 0.4 to 0.6 of the four highest measured constants, those of Nb₂O₅, SrTa₂O₆, LaLuO₃ and a bismuth borate.", "electronic_dielectric_constant": 3.35, "static_dielectric_constant": 11.5, "mean_born_charges_e": {"O": -2.16, "Si": 3.84, "Ta": 5.77}}, "run_times": ["r²SCAN+rVV10 relaxation, perturbation theory with a field and Allen–Feldman sums in our DFT code, 6 runs (99 atoms): 482 to 579 s each on 16 vCPUs (AMD EPYC)."]}